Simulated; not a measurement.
{"formula": "La2W2O9", "space_group": "P-1", "property": "surface energy and band edges", "of": {"face": "(1 0 0)", "termination": "O, with La at 0.80 Å beneath it as cut"}, "method": {"name": "r²SCAN on a slab, with HSE06 for the band edges that are marked so", "program": "dft", "known_error": "In our tests on ten faces, ionisation energies were on average 0.4 eV off in HSE06 and 0.8 in r²SCAN, and up to 1.1 and 1.7 too low (MgO), and seven faces' affinities 0.3 and 0.4 eV off on average, and up to 0.9 and 1.2; the surface energy is untested."}, "notes": ["The cut parts a slightly buckled plane of atoms, and a face that ends in the whole plane can have very different values.", "The cut breaks 15.9 La–O (2.47 to 2.63 Å) bonds per nm², for the two new faces together.", "The slab is bare and stoichiometric. A learned potential (PET-OMat) chose its cut and starting positions, from which r²SCAN relaxed it, with its middle held. A reconstruction may have been missed.", "The values leave out spin–orbit coupling.", "The remaining notes are on the crystal's structure and ground state.", "In a wide-gap oxide of Ti, V, Nb, Ta, Mo or W, the gap in r²SCAN is typically 0 to 15% below the measured edge of absorption, by our tests."], "structure": {"cell": {"a": 7.048, "b": 7.291, "c": 7.305, "alpha": 70.41, "beta": 83.42, "gamma": 84.98}, "sites": [["La", "2i", 0.124, 0.4123, 0.2708], ["La", "2i", 0.3427, 0.8486, 0.7419], ["W", "2i", 0.222, 0.9384, 0.2711], ["W", "2i", 0.3435, 0.3543, 0.7972], ["O", "2i", 0.0091, 0.0956, 0.2287], ["O", "2i", 0.1582, 0.7458, 0.4908], ["O", "2i", 0.1545, 0.3539, 0.6502], ["O", "2i", 0.1818, 0.5282, 0.9039], ["O", "2i", 0.2275, 0.818, 0.0887], ["O", "2i", 0.3127, 0.0899, 0.4167], ["O", "2i", 0.3565, 0.1971, 0.0545], ["O", "2i", 0.4787, 0.4649, 0.2919], ["O", "2i", 0.4873, 0.1543, 0.7233]], "relaxed_in": "r²SCAN", "starting_structure": "a measured one from the Crystallography Open Database", "slab": {"atoms": 78, "thickness_A": 21.0, "surface_cell": {"a": 7.3, "b": 7.29, "gamma": 109.6}}}, "values": {"surface_energy_J_per_m2": 0.62, "ionisation_energy_eV": 6.65, "electron_affinity_eV": 3.18, "ionisation_energy_hse06_eV": 7.38, "electron_affinity_hse06_eV": 2.88, "gap_at_face_eV": 3.47, "tensile_surface_stress_averaged_over_directions_N_per_m": 1.2, "outer_atoms_move_out_from_slab_middle_A": {"O": -0.03}}, "ground_state": {"method": "r²SCAN", "program": "dft", "energy_above_hull_meV_per_atom": 0, "magnetic_order": "none"}, "notes_on_the_results": {"notes": ["Another cut of this face gives 0.62 J/m²."]}, "run_times": {"this_property": ["The learned potential PET-OMat, first guess at the structure, which DFT may not use (26 atoms): 11 s on 4 vCPUs (Intel Xeon).", "The learned potential PET-OMat, screening and relaxations of candidate slabs, 5 runs: from 3.2 min (at most 128 atoms, 1 face) to 19 min (at most 128 atoms, 14 faces) on 16 vCPUs, summing to 35 min.", "r²SCAN relaxation in a fixed cell, 10 runs (9 k-points, cell with vacuum): from 3.0 min (52 atoms, 13 steps) to 12 min (78 atoms, 12 steps) on 16 vCPUs, summing to 68 min.", "r²SCAN single point, 18 runs: from 5 s (26 atoms, 36 k-points) to 72 s (78 atoms, 9 k-points, cell with vacuum) on 16 vCPUs, summing to 8.8 min.", "r²SCAN single point with band energies, 5 runs (78 atoms, 9 k-points, bands at 20 k-points, cell with vacuum): 2.1 to 4.7 min each on 16 vCPUs, summing to 14 min.", "r²SCAN single point with band energies (26 atoms, 3×3×3 k-mesh, bands at 1 k-point): 19 s on 4 vCPUs (AMD EPYC).", "HSE06 single point with band energies (26 atoms, 3×3×3 k-mesh, bands at 1 k-point): 3.2 min on 16 vCPUs (Intel Xeon).", "HSE06 single point, 5 runs (52 atoms, 4 k-points, cell with vacuum): 15 to 30 min each on 16 vCPUs, summing to 1.8 h.", "Together these used 63 vCPU-hours.", "These runs were for 5 cuts of its faces together."]}}